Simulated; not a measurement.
{"formula": "Sc3RuIn", "space_group": "Fmmm", "property": "Mössbauer parameters", "of": {"nucleus": "99Ru"}, "method": {"name": "r²SCAN", "program": "dft", "known_error": "In our tests its isomer shifts missed 11 measured ones by 0.06 mm/s on average, of a range of 1.9."}, "notes": ["The parameters are for atoms at rest. Velocities are for the γ ray of 89.4 keV. The coupling is eQVzz, for the excited level's tabulated quadrupole moment Q of +231 mb (Stone, IAEA, INDC(NDS)-0833, 2021).", "The isomer shift is against Ru metal, from the density at the nucleus by a straight line that is fitted to the measured shifts of 11 sites. Four of those are complex ions, which we calculated in salts of our own choice. We haven't compared this nucleus's calculated couplings with measured ones.", "Spin–orbit coupling is left out, which can move the gradients at and beside In. In our tests it moved some heavy elements' by next to nothing, and Bi's in Bi₂Se₃ by over half."], "values": {"sites": {"Ru": {"isomer_shift_mm_per_s": 0.21, "quadrupole_coupling_mm_per_s": -1.0, "Vzz_1e21_V_per_m2": -12.9, "asymmetry": 0.35, "Vzz_axis": "along a"}}}, "structure": {"cell": {"a": 6.188, "b": 8.962, "c": 15.355}, "sites": [["Sc", "8i", 0, 0, 0.2019], ["Sc", "16m", 0, 0.194, 0.3871], ["Ru", "8f", 0.25, 0.25, 0.25], ["In", "8g", 0.2171, 0, 0]], "relaxed_in": "r²SCAN", "starting_structure": "a calculated one from the Alexandria database"}, "ground_state": {"method": "r²SCAN", "program": "dft", "energy_above_hull_meV_per_atom": 88, "magnetic_order": "none"}, "notes_on_the_results": {"notes": ["By Löwdin's projections, Ru's d orbitals hold 7.61 electrons, and dxy + dx²−y² − (dxz + dyz)/2 − dz² is +0.12, with z along the axis of Vzz. These counts move charge from anions to cations, so they compare only between sites with like neighbours, and to about 0.03 electron. A positive imbalance makes Vzz more positive, but uneven p orbitals, which aren't counted, often outweigh it."]}, "run_times": {"this_property": ["r²SCAN single point with electric field gradients, 2 runs (10 atoms): 20 s (2,025 k-points) and 24 s (1,008 k-points) on 16 vCPUs.", "r²SCAN single point (10 atoms, 504 k-points): 58 s on 4 vCPUs (Intel Xeon).", "Together these used 16 vCPU-minutes."]}}